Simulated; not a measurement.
{"material": "amorphous Zr₁O₁.₇₁N₀.₁₉ on monolayer WSe₂", "family": "amorphous insulators on monolayer channels", "design": {"channel": "WSe2", "host": "Zr", "guest": null, "share": 0.4, "nitrogen": 0.1}, "what": "one periodic stack of amorphous Zr₁O₁.₇₁N₀.₁₉ and monolayer WSe₂, with two interfaces", "formula": "W12Zr41H8N8O74Se24", "method": "A stack is periodic, with one perfect trigonal prismatic sheet of 12 formula units between the two faces of a film of the insulator. The film was melted and quenched alone by the learned potential PET-MAD, with every mass set to 25 u, and four hydrogens on each face, which extra anions balance (two H₂O in an oxide). Restraints kept it within 21 Å, the anions apart, and each hydrogen on an anion near its face. That potential, with D3's dispersion, laid the sheet on the film and set the stack's height. Then r²SCAN+rVV10 relaxed its atoms for up to about eight steps at Γ, and r²SCAN at one other k-point lined up the sheet and the film's middle by the potentials at their atoms. The insulator's edges are medians over 6 cells of the glass alone, which PET-MAD quenched and r²SCAN relaxed. They are from PBE0 with 1/ε∞ of exact exchange, in one snapshot of PET-MAD's zero-point and 300 K vibrations. The sheet is cut from the 2H crystal, as r²SCAN+rVV10 relaxes that. Its edges are the free sheet's in HSE06, each moved as spin–orbit coupling moves r²SCAN's. The code is our DFT code, but for the crystal, the spin–orbit shifts and the glass's ε∞, which are VASP's.", "check_against_measurements": {"summary": "This method failed its check, against 20 barriers for holes by photoemission on MoS₂ and WS₂ of one or more layers. A change of insulator was 1.31 eV off (root mean square), where 0.5 was allowed and predicting no change gives 1.28. The values were 1.0 eV off, and the worst, one each of TiO₂ and ZnO, 2.5 eV. Three changes of channel on silica were 0.95 eV off, against 0.57. Six conduction edges by internal photoemission were from 0.4 eV too low to 1.4 eV too high. These figures are from before hydrogen was tethered to the anions in the melt. The channel's gap, which the barrier for electrons subtracts, is unchecked, as are the density, the permittivity and the bonds.", "properties": {}}, "caveats": ["The barriers rest on the dipoles of the film's faces, which the potential and the assumed amount of hydrogen set, and the standard errors leave that out. The potential feels no long-range field, and nothing keeps a film unpolarised. So a stack's barriers are for the film's middle, between faces whose own can differ by 2 eV. An insulator that is grown on a sheet may meet it quite differently, and its screening of the sheet's gap isn't included.", "A stack has a gap if r²SCAN gives it over 0.3 eV at its one k-point. The others are averaged in, and the mean is unsound if they are the majority.", "By our own rule, a cell is partly crystallised if its cations' strongest Bragg peak is over half a perfect crystal's. Glassy ones have 0.15 to 0.4 of it, and some lie between.", "The hybrid's gaps of these glasses can miss those of real films by about 2 eV either way. Silica's is 9.9 eV against a measured 8.9 (Afanas'ev and Stesmans, 2000).", "The quick quench leaves defects in some films, such as molecules of water, or silicon with under four anions."], "this_stack": {"electron_barrier_ev": 1.367, "hole_barrier_ev": 1.606, "r2scan_gap_at_one_k_point_ev": 2.218}, "mean_of_all_stacks": {"electron_barrier_ev": 0.784, "hole_barrier_ev": 2.19, "percent_with_a_gap": 100.0}, "partly_crystallised": false, "strongest_bragg_peak_of_the_cations": 0.393, "closest_pair_across_without_hydrogen": {"atoms": "Se–O", "angstrom": 2.91}, "hydrogens_on_no_anion": 0, "oxygens_with_two_or_more_hydrogens": 0, "quench_ps": 14.4, "structure_from_learned_potential": {"lattice_angstrom": [[11.424, 0.0, 0.0], [-5.712, 9.894, 0.0], [0.0, 0.0, 22.402]], "sites_fractional": [["W", 0.1945, 0.647, 0.0705], ["Se", 0.8619, 0.3128, 0.9976], ["Se", 0.8623, 0.3126, 0.1461], ["W", 0.3631, 0.9795, 0.0714], ["Se", 0.0267, 0.6458, 0.9975], ["Se", 0.03, 0.6455, 0.1461], ["W", 0.1952, 0.146, 0.0727], ["Se", 0.8609, 0.8135, 0.0005], ["Se", 0.8624, 0.8131, 0.147], ["W", 0.3606, 0.478, 0.0717], ["Se", 0.0284, 0.1453, 0.9984], ["Se", 0.0299, 0.1476, 0.1477], ["W", 0.529, 0.8136, 0.0717], ["Se", 0.1946, 0.4791, 0.9974], ["Se", 0.1943, 0.4813, 0.1445], ["W", 0.5291, 0.313, 0.0722], ["Se", 0.1949, 0.9779, 0.999], ["Se", 0.1969, 0.9792, 0.1461], ["W", 0.6959, 0.6447, 0.0736], ["Se", 0.3619, 0.3116, 0.9979], ["Se", 0.3622, 0.3129, 0.1459], ["W", 0.862, 0.9811, 0.0734], ["Se", 0.5312, 0.6453, 0.9996], ["Se", 0.5265, 0.6446, 0.1455], ["W", 0.6953, 0.1462, 0.072], ["Se", 0.3633, 0.8132, 0.9962], ["Se", 0.361, 0.8119, 0.1452], ["W", 0.8618, 0.4793, 0.0724], ["Se", 0.5295, 0.147, 0.9975], ["Se", 0.5285, 0.1463, 0.1458], ["W", 0.0287, 0.8116, 0.0728], ["Se", 0.696, 0.4801, 0.998], ["Se", 0.6949, 0.4777, 0.1478], ["W", 0.028, 0.3123, 0.0719], ["Se", 0.6966, 0.9798, 0.998], ["Se", 0.6934, 0.9792, 0.1466], ["Zr", 0.688, 0.1182, 0.3202], ["Zr", 0.1095, 0.8648, 0.824], ["O", 0.1902, 0.7184, 0.2916], ["Zr", 0.9743, 0.2978, 0.4373], ["O", 0.8188, 0.0389, 0.3001], ["O", 0.0333, 0.2052, 0.3774], ["O", 0.3215, 0.9364, 0.8123], ["O", 0.8108, 0.996, 0.467], ["Zr", 0.4158, 0.4782, 0.8266], ["Zr", 0.1791, 0.74, 0.5865], ["O", 0.7126, 0.7739, 0.7554], ["Zr", 0.3078, 0.2393, 0.6954], ["O", 0.3241, 0.5066, 0.6278], ["O", 0.64, 0.0203, 0.8009], ["N", 0.0505, 0.8125, 0.6132], ["Zr", 0.6731, 0.9193, 0.7248], ["O", 0.985, 0.576, 0.557], ["Zr", 0.8945, 0.8576, 0.457], ["O", 0.0871, 0.5036, 0.4243], ["O", 0.1528, 0.6401, 0.6792], ["Zr", 0.4653, 0.67, 0.5692], ["Zr", 0.6981, 0.4475, 0.3015], ["Zr", 0.645, 0.3186, 0.6877], ["Zr", 0.9859, 0.8585, 0.6965], ["O", 0.6556, 0.2382, 0.7694], ["O", 0.3263, 0.1114, 0.4299], ["O", 0.434, 0.4596, 0.41], ["Zr", 0.3353, 0.7456, 0.8273], ["O", 0.788, 0.213, 0.3947], ["O", 0.4418, 0.8143, 0.7493], ["Zr", 0.9531, 0.2132, 0.6778], ["O", 0.1644, 0.9935, 0.2891], ["O", 0.2639, 0.4062, 0.2596], ["O", 0.7178, 0.5076, 0.7323], ["O", 0.5491, 0.2095, 0.6036], ["O", 0.1617, 0.7538, 0.4915], ["O", 0.091, 0.0273, 0.5002], ["Zr", 0.6009, 0.8745, 0.4527], ["O", 0.6066, 0.5905, 0.2985], ["O", 0.5011, 0.6686, 0.4761], ["Zr", 0.9847, 0.5971, 0.4601], ["O", 0.1426, 0.053, 0.8705], ["O", 0.0359, 0.3818, 0.6187], ["O", 0.6016, 0.8776, 0.5499], ["O", 0.9708, 0.3587, 0.7489], ["O", 0.3723, 0.7789, 0.6127], ["O", 0.5621, 0.0133, 0.6781], ["N", 0.708, 0.4614, 0.3901], ["O", 0.7994, 0.2871, 0.6634], ["Zr", 0.4903, 0.042, 0.7574], ["Zr", 0.3002, 0.5462, 0.4407], ["Zr", 0.1816, 0.1737, 0.4329], ["Zr", 0.8612, 0.3557, 0.5782], ["O", 0.8028, 0.7277, 0.6558], ["O", 0.4377, 0.5474, 0.7436], ["O", 0.5276, 0.0155, 0.4822], ["O", 0.8428, 0.3856, 0.4816], ["O", 0.2784, 0.9065, 0.3677], ["O", 0.9611, 0.2091, 0.8554], ["Zr", 0.8364, 0.0347, 0.559], ["O", 0.8884, 0.8559, 0.2966], ["O", 0.8615, 0.096, 0.7535], ["O", 0.5443, 0.1507, 0.3709], ["Zr", 0.0133, 0.06, 0.3142], ["N", 0.2979, 0.2513, 0.5873], ["O", 0.9589, 0.2528, 0.5233], ["Zr", 0.3298, 0.9333, 0.4611], ["Zr", 0.5048, 0.3529, 0.5748], ["Zr", 0.3352, 0.6401, 0.6923], ["N", 0.7123, 0.7595, 0.4088], ["N", 0.9929, 0.7251, 0.7559], ["O", 0.8293, 0.6487, 0.4879], ["Zr", 0.0803, 0.7982, 0.3194], ["Zr", 0.8255, 0.2236, 0.8048], ["Zr", 0.6603, 0.2893, 0.434], ["O", 0.315, 0.2789, 0.786], ["O", 0.9208, 0.7498, 0.8698], ["O", 0.7974, 0.0053, 0.6519], ["N", 0.3152, 0.9627, 0.5589], ["O", 0.7293, 0.1403, 0.5657], ["Zr", 0.7918, 0.5782, 0.8139], ["O", 0.5076, 0.4009, 0.6666], ["O", 0.552, 0.7323, 0.6589], ["Zr", 0.0987, 0.1766, 0.8096], ["O", 0.3746, 0.78, 0.4278], ["O", 0.5951, 0.9135, 0.363], ["O", 0.234, 0.5759, 0.7764], ["N", 0.4222, 0.6504, 0.8695], ["O", 0.2559, 0.2209, 0.3449], ["O", 0.7445, 0.4614, 0.6054], ["Zr", 0.6959, 0.8033, 0.321], ["O", 0.5194, 0.7809, 0.2702], ["O", 0.8872, 0.6287, 0.2776], ["O", 0.9973, 0.7364, 0.4001], ["O", 0.1732, 0.0417, 0.6723], ["O", 0.5757, 0.56, 0.5539], ["O", 0.8732, 0.4644, 0.8224], ["Zr", 0.6162, 0.5574, 0.4535], ["Zr", 0.1823, 0.0311, 0.5799], ["N", 0.1918, 0.3422, 0.4718], ["O", 0.343, 0.5936, 0.3498], ["Zr", 0.4072, 0.4385, 0.3195], ["O", 0.2261, 0.3462, 0.8692], ["O", 0.7354, 0.2959, 0.282], ["Zr", 0.358, 0.1124, 0.3359], ["O", 0.5621, 0.3558, 0.4886], ["O", 0.8482, 0.8505, 0.5465], ["Zr", 0.6189, 0.6126, 0.6985], ["O", 0.6016, 0.513, 0.8446], ["O", 0.2713, 0.5755, 0.5304], ["O", 0.1376, 0.6925, 0.8398], ["O", 0.0284, 0.9873, 0.3915], ["O", 0.0252, 0.148, 0.6033], ["O", 0.4373, 0.1654, 0.7132], ["O", 0.4682, 0.0006, 0.2818], ["O", 0.1252, 0.2407, 0.7188], ["Zr", 0.3703, 0.7858, 0.3331], ["Zr", 0.5233, 0.0125, 0.5861], ["Zr", 0.0494, 0.5642, 0.7625], ["O", 0.4879, 0.3154, 0.2953], ["Zr", 0.8558, 0.6689, 0.5805], ["O", 0.0455, 0.9796, 0.7739], ["Zr", 0.1709, 0.3481, 0.5664], ["H", 0.8584, 0.6942, 0.2682], ["H", 0.2166, 0.4544, 0.268], ["H", 0.4563, 0.982, 0.2395], ["H", 0.4869, 0.7135, 0.239], ["H", 0.2022, 0.0986, 0.9035], ["H", 0.5086, 0.7035, 0.8938], ["H", 0.8956, 0.7793, 0.9058], ["H", 0.1772, 0.3763, 0.8939]]}, "structure_after_r2scan": {"lattice_angstrom": [[11.424, 0.0, 0.0], [-5.712, 9.894, 0.0], [0.0, 0.0, 22.402]], "sites_fractional": [["W", 0.2259, 0.6723, 0.0693], ["Se", 0.8946, 0.3386, 0.9965], ["Se", 0.8943, 0.3381, 0.1465], ["W", 0.3962, 0.0058, 0.0703], ["Se", 0.0583, 0.6714, 0.9957], ["Se", 0.0617, 0.6714, 0.146], ["W", 0.2275, 0.1719, 0.0716], ["Se", 0.8939, 0.8406, 0.9989], ["Se", 0.8949, 0.8383, 0.1466], ["W", 0.3932, 0.5045, 0.0701], ["Se", 0.0596, 0.1708, 0.9977], ["Se", 0.0616, 0.1722, 0.1473], ["W", 0.5613, 0.8384, 0.0703], ["Se", 0.2254, 0.504, 0.9959], ["Se", 0.2279, 0.5086, 0.144], ["W", 0.5601, 0.3379, 0.0706], ["Se", 0.2283, 0.0042, 0.9977], ["Se", 0.23, 0.0052, 0.1455], ["W", 0.7281, 0.6709, 0.072], ["Se", 0.3933, 0.3373, 0.9958], ["Se", 0.3945, 0.3395, 0.1453], ["W", 0.8936, 0.0062, 0.0727], ["Se", 0.5635, 0.6713, 0.9969], ["Se", 0.5598, 0.6706, 0.1447], ["W", 0.7278, 0.1722, 0.0712], ["Se", 0.3949, 0.8388, 0.9949], ["Se", 0.3932, 0.8373, 0.1439], ["W", 0.8946, 0.5048, 0.0716], ["Se", 0.5624, 0.1728, 0.9957], ["Se", 0.5607, 0.1722, 0.1454], ["W", 0.0611, 0.8376, 0.0717], ["Se", 0.7284, 0.5054, 0.9967], ["Se", 0.7261, 0.5026, 0.146], ["W", 0.0603, 0.3382, 0.0716], ["Se", 0.729, 0.006, 0.9965], ["Se", 0.7247, 0.0044, 0.1464], ["Zr", 0.6809, 0.1131, 0.3203], ["Zr", 0.1009, 0.8564, 0.8238], ["O", 0.1827, 0.7113, 0.2918], ["Zr", 0.9647, 0.2911, 0.4382], ["O", 0.8125, 0.036, 0.2997], ["O", 0.024, 0.1974, 0.3789], ["O", 0.314, 0.9269, 0.8146], ["O", 0.8023, 0.9899, 0.467], ["Zr", 0.4051, 0.4668, 0.828], ["Zr", 0.1699, 0.734, 0.5866], ["O", 0.7045, 0.7697, 0.7562], ["Zr", 0.2994, 0.2323, 0.6957], ["O", 0.3166, 0.5012, 0.6287], ["O", 0.6341, 0.0173, 0.8012], ["N", 0.0398, 0.8066, 0.6122], ["Zr", 0.6663, 0.9149, 0.7252], ["O", 0.9747, 0.5693, 0.5576], ["Zr", 0.8874, 0.8517, 0.4567], ["O", 0.0783, 0.4967, 0.4255], ["O", 0.1459, 0.6353, 0.6785], ["Zr", 0.458, 0.6644, 0.5698], ["Zr", 0.6914, 0.4419, 0.3024], ["Zr", 0.6352, 0.311, 0.6888], ["Zr", 0.9757, 0.8506, 0.6964], ["O", 0.6459, 0.2327, 0.7705], ["O", 0.3179, 0.105, 0.4292], ["O", 0.4247, 0.4522, 0.4103], ["Zr", 0.3244, 0.7366, 0.8278], ["O", 0.7792, 0.2065, 0.3953], ["O", 0.4356, 0.8085, 0.7508], ["Zr", 0.9455, 0.2055, 0.6781], ["O", 0.1552, 0.9853, 0.2887], ["O", 0.2614, 0.4045, 0.2573], ["O", 0.7096, 0.5006, 0.7334], ["O", 0.538, 0.2009, 0.6046], ["O", 0.1541, 0.7458, 0.4916], ["O", 0.0813, 0.0222, 0.5001], ["Zr", 0.5931, 0.8674, 0.4529], ["O", 0.5969, 0.583, 0.299], ["O", 0.492, 0.6611, 0.4765], ["Zr", 0.9756, 0.5901, 0.461], ["O", 0.1295, 0.0399, 0.871], ["O", 0.0267, 0.374, 0.6192], ["O", 0.5937, 0.8709, 0.5497], ["O", 0.9637, 0.3518, 0.7484], ["O", 0.3653, 0.7739, 0.6125], ["O", 0.5531, 0.0077, 0.6789], ["N", 0.6992, 0.453, 0.391], ["O", 0.7903, 0.2819, 0.6639], ["Zr", 0.4821, 0.0353, 0.7588], ["Zr", 0.2911, 0.5402, 0.4411], ["Zr", 0.173, 0.1675, 0.4328], ["Zr", 0.8517, 0.3485, 0.5788], ["O", 0.7922, 0.7184, 0.6564], ["O", 0.429, 0.5407, 0.7454], ["O", 0.5186, 0.0111, 0.483], ["O", 0.8338, 0.3786, 0.482], ["O", 0.2706, 0.8998, 0.3677], ["O", 0.9521, 0.2019, 0.8557], ["Zr", 0.8283, 0.028, 0.559], ["O", 0.8775, 0.8494, 0.2966], ["O", 0.8535, 0.0906, 0.7536], ["O", 0.5358, 0.143, 0.3711], ["Zr", 0.0043, 0.0546, 0.3145], ["N", 0.2893, 0.2455, 0.5884], ["O", 0.9497, 0.2462, 0.5242], ["Zr", 0.3212, 0.9272, 0.4614], ["Zr", 0.4986, 0.3476, 0.5756], ["Zr", 0.3288, 0.6359, 0.6923], ["N", 0.7027, 0.7534, 0.4095], ["N", 0.9827, 0.7159, 0.7549], ["O", 0.8201, 0.6421, 0.4874], ["Zr", 0.0726, 0.7911, 0.3197], ["Zr", 0.8176, 0.2202, 0.8056], ["Zr", 0.6497, 0.2797, 0.4352], ["O", 0.3045, 0.2701, 0.7869], ["O", 0.913, 0.7383, 0.8708], ["O", 0.7891, 0.9975, 0.6521], ["N", 0.3046, 0.9552, 0.5594], ["O", 0.7206, 0.1332, 0.567], ["Zr", 0.7823, 0.566, 0.8155], ["O", 0.4989, 0.3948, 0.6676], ["O", 0.5435, 0.7246, 0.6596], ["Zr", 0.0869, 0.1659, 0.8097], ["O", 0.3682, 0.775, 0.4281], ["O", 0.589, 0.9071, 0.3629], ["O", 0.2248, 0.5701, 0.7753], ["N", 0.41, 0.6394, 0.8708], ["O", 0.2462, 0.2138, 0.3441], ["O", 0.7327, 0.4524, 0.6049], ["Zr", 0.6858, 0.7958, 0.3214], ["O", 0.5077, 0.7712, 0.27], ["O", 0.8807, 0.624, 0.2789], ["O", 0.9901, 0.7309, 0.4008], ["O", 0.1646, 0.0351, 0.6726], ["O", 0.5699, 0.5549, 0.5536], ["O", 0.8635, 0.4525, 0.8229], ["Zr", 0.6066, 0.5503, 0.4542], ["Zr", 0.1717, 0.0248, 0.5806], ["N", 0.1827, 0.3363, 0.4723], ["O", 0.3324, 0.5855, 0.3503], ["Zr", 0.3975, 0.4299, 0.3199], ["O", 0.214, 0.3354, 0.8701], ["O", 0.7282, 0.2906, 0.2817], ["Zr", 0.35, 0.1055, 0.3355], ["O", 0.5532, 0.349, 0.4893], ["O", 0.84, 0.8438, 0.5463], ["Zr", 0.6099, 0.6059, 0.7012], ["O", 0.592, 0.5044, 0.8452], ["O", 0.2628, 0.5673, 0.5313], ["O", 0.1261, 0.6841, 0.839], ["O", 0.021, 0.9806, 0.3915], ["O", 0.0169, 0.1399, 0.6037], ["O", 0.4278, 0.1585, 0.7148], ["O", 0.4609, 0.994, 0.2818], ["O", 0.1165, 0.2328, 0.7193], ["Zr", 0.3616, 0.779, 0.3336], ["Zr", 0.5135, 0.0054, 0.5869], ["Zr", 0.0405, 0.5565, 0.7606], ["O", 0.4806, 0.309, 0.2961], ["Zr", 0.8436, 0.6608, 0.5804], ["O", 0.034, 0.9699, 0.7738], ["Zr", 0.1638, 0.3433, 0.5667], ["H", 0.8515, 0.6905, 0.2716], ["H", 0.2095, 0.4483, 0.2652], ["H", 0.4495, 0.9731, 0.2397], ["H", 0.4698, 0.6935, 0.2439], ["H", 0.1955, 0.0869, 0.9018], ["H", 0.504, 0.696, 0.8891], ["H", 0.8832, 0.7848, 0.8975], ["H", 0.1615, 0.3638, 0.8932]]}, "definitions": "The barrier for holes is the channel's valence edge less the insulator's, and that for electrons is the insulator's conduction edge less the channel's. By our own rule, the glass's valence edge passes over one filled level for every 20 anions, which in oxides usually puts it 0.2 to 0.7 eV under the highest, and with nitrogen can put it further. Its conduction edge passes over up to as many empty levels that are spread over fewer than ten atoms.", "run_times": ["r²SCAN and HSE06 on the channel in our DFT code, 2 runs (3 to 12 atoms): 24 to 45 s each on 16 vCPUs (AMD EPYC, Intel Xeon).", "melt, quench and vibrations of the glass with PET-MAD, 6 runs (99 atoms): 1,173 to 2,043 s each on 4 vCPUs (AMD EPYC, Intel Xeon).", "r²SCAN relaxation of the glass in our DFT code, 6 runs (99 atoms): 108 to 392 s each on 16 vCPUs (AMD EPYC).", "levels of the glass in our DFT code, once with HSE06 and twice with dielectric-dependent PBE0, 6 runs (99 atoms): 217 to 528 s each on 16 vCPUs (AMD EPYC, Intel Xeon).", "melt and quench of the film with PET-MAD, 16 runs (131 atoms): 1,052 to 2,752 s each on 4 vCPUs (AMD EPYC, Intel Xeon).", "relaxation of the sheet on the film with PET-MAD and D3, 16 runs (167 atoms): 321 to 885 s each on 4 vCPUs (AMD EPYC, Intel Xeon).", "r²SCAN+rVV10 relaxation of the stack in our DFT code, 16 runs (167 atoms): 103 to 234 s each on 16 vCPUs (AMD EPYC, Intel Xeon)."]}